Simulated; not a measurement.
{"formula": "C4H8AgNO4S2", "space_group": "P2_1/c", "property": "spin–orbit splittings at the band edges", "method": {"name": "r²SCAN with spin–orbit coupling", "program": "dft", "known_error": "In our tests on 11 semiconductors with no atom heavier than tellurium, r²SCAN's split-off energies were typically 5% under the measured ones (in Carrier and Wei, arXiv:cond-mat/0403409), while its gaps are usually too narrow, and its spin splittings have had only one test against measurement (Sakano et al., arXiv:1205.3005)."}, "notes": ["The bands, and so the gap, were made self-consistent with spin–orbit coupling, with no atom moved.", "The crystal has an inversion, which with time reversal keeps every level twofold, so no band's spins are split.", "Coordinates of k are in the reciprocal axes of the conventional cell.", "The remaining notes are on the crystal's structure and ground state.", "r²SCAN+rVV10 puts Cu's and Ag's filled d levels too high, so such a compound's gap is typically 0.6 to 1.1 eV too narrow, and can close."], "values": {"r²SCAN_gap_without_the_coupling_eV": 2.67, "r²SCAN_gap_with_the_coupling_eV": 2.66, "valence_top_at": "Γ", "conduction_bottom_at": "zone-boundary point k = (0.5, 0, 0)", "valence_spin_splitting_meV": 0, "valence_spin_splitting_coefficient_α_eV_Å": 0, "conduction_spin_splitting_meV": 0, "conduction_spin_splitting_coefficient_α_eV_Å": 0}, "structure": {"cell": {"a": 9.29, "b": 6.563, "c": 14.472, "beta": 114.2}, "sites": [["Ag", "4e", 0.2029, 0.218, 0.3322], ["C", "4e", 0.1517, 0.7314, 0.4134], ["C", "4e", 0.2362, 0.7217, 0.2507], ["C", "4e", 0.3238, 0.6731, 0.4526], ["C", "4e", 0.3407, 0.6293, 0.7251], ["O", "4e", 0.0737, 0.243, 0.466], ["O", "4e", 0.1993, 0.1736, 0.6266], ["O", "4e", 0.3225, 0.1637, 0.5273], ["O", "4e", 0.4315, 0.5014, 0.8064], ["N", "4e", 0.197, 0.1938, 0.5406], ["H", "4e", 0.0762, 0.5985, 0.403], ["H", "4e", 0.1271, 0.6617, 0.9626], ["H", "4e", 0.1679, 0.6302, 0.1841], ["H", "4e", 0.2643, 0.5305, 0.6637], ["H", "4e", 0.3555, 0.5642, 0.5149], ["H", "4e", 0.4014, 0.6945, 0.9765], ["H", "4e", 0.4158, 0.7193, 0.6987], ["H", "4e", 0.4811, 0.0785, 0.6431], ["S", "4e", 0.0983, 0.6448, 0.7915], ["S", "4e", 0.3526, 0.544, 0.3504]], "relaxed_in": "r²SCAN+rVV10", "starting_structure": "a measured one from the Crystallography Open Database"}, "ground_state": {"method": "r²SCAN+rVV10", "program": "dft", "energy_above_hull_meV_per_atom": 403, "magnetic_order": "none"}, "notes_on_the_results": {"notes": ["Without the coupling, neither edge is a threefold level that lies clear of the other bands, so no split-off energy is given.", "The remaining notes are on the crystal's structure and ground state.", "Its volume ends 6% smaller than in the measured structure from which it began. The calculation leaves out thermal and zero-point expansion."]}, "run_times": {"this_property": ["r²SCAN single point, 2 runs (80 atoms): 15 s (12 k-points) and 31 s (50 k-points) on 16 vCPUs (Intel Xeon).", "r²SCAN single point with band energies, 2 runs (80 atoms, 12 k-points): 17 s (bands at 20 k-points) and 61 s (bands at 48 k-points) on 16 vCPUs (Intel Xeon).", "r²SCAN+SOC single point with band energies (80 atoms, 12 k-points, with a search for the band edges over many further k-points): 64 s on 16 vCPUs (Intel Xeon).", "Together these used 50 vCPU-minutes."]}}